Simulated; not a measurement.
{"formula": "C6H4Br2O2S", "space_group": "Cc", "property": "Bader charges", "method": {"name": "r²SCAN+rVV10, with Bader's analysis of the density", "program": "our DFT code", "known_error": "In our tests on over 100 crystals, our DFT code's and VASP's mean charges of an element differed by 0.01 e in the median, and by about 0.3 e at most, in perchlorates, where our DFT code's match a calculation with all the electrons."}, "notes": ["Sites are numbered by element in the order of the structure's list, and are given only where an element's atoms differ by 0.05 e or more.", "A Bader charge is not an oxidation state: in a salt it's usually smaller, and in an alloy it also counts how the atoms share the space.", "Our own script averages the atoms' charges, and gives any maximum of the density on a bond between two like atoms of a non-metal or metalloid to those atoms.", "The remaining notes are on the crystal's structure and ground state.", "In a crystal of molecules, the gap in r²SCAN+rVV10 was typically 35 to 45% narrower than by G₀W₀ in our tests."], "structure": {"cell": {"a": 24.997, "b": 4.95, "c": 15.543, "beta": 123.88}, "sites": [["C", "4a", 0, -0.006, 0], ["C", "4a", 0.0039, 0.2943, 0.3747], ["C", "4a", 0.0537, 0.0414, 0.9994], ["C", "4a", 0.0563, 0.1273, 0.4273], ["C", "4a", 0.1326, 0.3344, 0.7312], ["C", "4a", 0.1455, 0.2639, 0.0324], ["C", "4a", 0.1499, 0.3998, 0.2873], ["C", "4a", 0.1624, -0.0012, 0.5043], ["C", "4a", 0.2406, 0.2267, 0.8362], ["C", "4a", 0.2454, 0.3975, 0.9143], ["C", "4a", 0.2949, 0.0751, 0.8727], ["C", "4a", 0.3031, 0.3681, 0.0076], ["H", "4a", 0.0958, 0.3624, 0.6492], ["H", "4a", 0.1083, 0.3103, 0.2814], ["H", "4a", 0.1157, 0.19, 0.7646], ["H", "4a", 0.1246, 0.405, 0.9673], ["H", "4a", 0.1692, 0.2609, 0.2564], ["H", "4a", 0.1826, 0.1423, 0.5686], ["H", "4a", 0.188, 0.3538, 0.1001], ["H", "4a", 0.1965, 0.0323, 0.9827], ["O", "4a", 0.1002, 0.2211, 0.0611], ["O", "4a", 0.1054, 0.1159, 0.4145], ["O", "4a", 0.1881, 0.2217, 0.7375], ["O", "4a", 0.1974, 0.4371, 0.397], ["S", "4a", 0.3522, 0.1359, 0.0018], ["S", "4a", 0.4511, 0.2501, 0.9116], ["Br", "4a", 0.3094, 0.1633, 0.2944], ["Br", "4a", 0.3287, 0.4484, 0.6299], ["Br", "4a", 0.4824, 0.3454, 0.5902], ["Br", "4a", 0.4875, 0.0491, 0.2741]], "relaxed_in": "r²SCAN+rVV10", "starting_structure": "a measured one from the Crystallography Open Database"}, "values": {"mean_charges_e": {"C": 0.27, "H": 0.07, "O": -1.14, "S": 0.37, "Br": 0.0}, "charges_of_unlike_sites_e": {"C1": -0.25, "C2": -0.25, "C3": 0.63, "C4": 0.63, "C5": 0.44, "C6": 0.44, "C7": 0.43, "C8": 0.44, "C9": 0.62, "C10": 0.63, "C11": -0.25, "C12": -0.25}, "mean_basin_volumes_Å3": {"C": 8.8, "H": 6.0, "O": 13.5, "S": 24.1, "Br": 35.8}}, "ground_state": {"method": "r²SCAN+rVV10", "program": "our DFT code", "energy_above_hull_meV_per_atom": 357, "magnetic_order": "none"}, "run_times": {"this_property": ["Our DFT code, r²SCAN+rVV10 single point with Bader charges (60 atoms, 48 k-points): 67 s on 16 vCPUs (Intel Xeon)."]}}